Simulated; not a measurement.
{"property": "binding of a point defect to a dislocation", "host": "GaSb", "host_structure": "zinc-blende", "dislocation": "90° Shockley partial", "burgers_vector": "1/6⟨112⟩, 2.50 Å long", "line": "⟨110⟩", "glide_plane": "{111}", "core": "Sb core", "form": "glide set, with the double-period reconstruction", "defect": "Au in place of Ga", "series": ["Substitutes for Ga, and its vacancy, at the 90° Shockley partial (Sb core; double period) in GaSb, by defect", "Au in place of Ga at the dislocations of GaSb, by dislocation"], "definition": "The defect's energy in the perfect crystal less that at its best place found at the core, each over the same cell without it, so that a positive value means attraction. The defect is defined by the atoms added and removed, and may take any shape. The main value has the Fermi level at the middle of each method's own gap, and on each side the charge that HSE06 makes stable there, among those found. The cores' own bands keep their filling.", "cell": "A periodic cell of 576 atoms, 17.3 Å long along the line, has two straight dislocations of opposite sign, joined by a ribbon of intrinsic stacking fault. Each lies 21 Å from the nearest other, and the cell was strained to cancel its mean stress, except along the line. The two cores are chemically unlike, and can carry opposite charges, which shifts each one's electrostatic potential. One dislocation takes the defect.", "method": "Plane-wave PAW DFT in our DFT code, at 0 K, with no vibrations or spin–orbit coupling. Every run has a cutoff of 330 eV (the middle of its fade, and below the program's default for many elements), with our DFT code's larger frozen core for Sb, and Gaussian smearing of 0.01 eV. r²SCAN relaxed the structures, at its own lattice. The values in HSE06 and a dielectric-dependent r²SCAN hybrid (6.4% exact exchange, which is 1/ε∞ in r²SCAN) are single points on those. Each supercell's energy follows our DFT code's search for lower electronic states, magnetic ones included. The reference is a perfect supercell of 576 atoms with the same length along the line. Forces are under 0.02 eV/Å, at the k-point (¼, ¼, ¼). Charged cells have Kumagai and Oba's correction, with r²SCAN's static permittivity (a mean of 16.8), and the two cells are aligned by the potential at the atoms farthest from the cores. A charge counts only where our own test finds its carriers bound to the defect, and not spread through the cell or along a core. A carrier that only a hybrid's own relaxation would trap is missed.", "search": "At the core the learned potential PET-MAD made 65 relaxations, from unlike sites and from random leaps. At each charge of the main search another learned potential relaxed 45 starts. DFT relaxed 20 structures: the lowest of those and some sites picked for their strain or bonding, and at other charges its own lowest and some with a bond opened. The perfect crystal was searched likewise, with 6 in DFT.", "known_errors": "This kind of calculation missed its small check against measurements. In Si, r²SCAN binds neutral O 44% and neutral B 90% more strongly than measured, and neutral Au 53% more weakly, though measurements average over sites. A weaker check of sites, mostly against images of nitride alloys, passed with 9 of 10: in eight cases in GaN, AlN and diamond (four from one experiment) r²SCAN puts the solute on the observed side of the core, as its size alone would, and in GaN it picks the dislocation that gathers more Al, but not the one that gathers more Mg. Binding energies in other hosts, and the charge levels, are unchecked. In 15 repeats, a cell with 1.8 times the atoms changed r²SCAN's binding by 0.025 eV (3%) on average, and by up to 0.08 eV (20%) for a charged dopant in GaAs. In 5, a longer line changed it by 0.016 eV (1%) on average. In 29 random cases, two searches from different seeds, one twice as wide and neither with exchanges of atoms, gave main values within 0.05 eV in 25. For a vacancy and an interstitial in SiC they differed by 0.6 and 0.7 eV (19 and 66%). In 6 cases the energy at some charge differed by over 0.1 eV, so the other charges and the levels are less sure. On 67 bindings in 14 semiconductors, r²SCAN in VASP differed by 0.024 eV (2%) on average, and at most by 0.18 eV (43%), for Cu in InP. That leaves out five in which VASP ended in another spin state, and those in which it gave no value. In 58 tests of r²SCAN, PBEsol and RPBE on small cells, these settings gave forces within 0.5% of those at 600 eV with the default cores.", "doubts": ["A charged defect's binding here includes the electrostatic potential of a charged line, which depends on the distance to the other core, and in a real crystal on its screening.", "Some of these results are doubtful; see the notes after them."], "charge": {"at_the_core": -2, "in_the_perfect_crystal": -2}, "binding_energy_eV": {"r²SCAN": 0.93, "HSE06": 0.98, "dielectric-dependent r²SCAN hybrid": 0.96}, "agreement": "All find attraction. They span 0.05 eV, or 5% of their mean size.", "by_charge": {"+2": {"r²SCAN at the core": "not calculated", "r²SCAN in the perfect crystal": "leaves holes in a band"}, "+1": {"r²SCAN at the core": "leaves holes in a band", "r²SCAN in the perfect crystal": "not calculated"}, "0": {"r²SCAN at the core": "4 Sb at 2.61–2.63 Å, 0.0 μB, and metastable, as freeing carriers to a band gains 0.77 eV", "r²SCAN in the perfect crystal": "4 Sb at 2.65–2.66 Å, 0.0 μB"}, "−1": {"r²SCAN at the core": "4 Sb at 2.66–2.69 Å, 1.0 μB", "r²SCAN in the perfect crystal": "4 Sb at 2.64–2.66 Å, 1.0 μB", "binding_eV": {"r²SCAN": 0.91, "HSE06": 0.98}}, "−2": {"r²SCAN at the core": "4 Sb at 2.65–2.68 Å, 0.0 μB", "r²SCAN in the perfect crystal": "4 Sb at 2.64 Å, 0.0 μB", "binding_eV": {"r²SCAN": 0.93, "HSE06": 0.98}}, "−3": {"r²SCAN at the core": "4 Sb at 2.64–2.77 Å, 1.0 μB, but not stable while the clean core is neutral, so the core itself may hold these carriers", "r²SCAN in the perfect crystal": "not calculated"}}, "charge_levels": {"about": "Transitions between the charges that count, in eV above the perfect crystal's valence edge, so with no shallow, hydrogen-like ones. HSE06 has only the charges that r²SCAN makes stable, or nearly so, in or near its gap, at the core or in the crystal. The core's are given only within the window in which the clean core stays neutral, as judged by the clean array's bands and by opening a bond to trap two carriers. Here it's narrowed by a deeper trap, which separate runs found by relaxing a guest's charged form without the guest.", "r²SCAN": {"crystal's_gap": 0.42, "in_the_perfect_crystal": {"0/−1": 0.1, "−1/−2": 0.23}, "window": [0.07, 0.2], "at_the_core": "none found", "binding_eV_with_the_Fermi_level_at_the_window's_ends": [0.88, 0.91]}, "HSE06": {"crystal's_gap": 0.78, "in_the_perfect_crystal": {"0/−1": 0.14, "−1/−2": 0.31}, "window": [0.1, 0.42], "at_the_core": {"−1/−2": 0.32}, "binding_eV_with_the_Fermi_level_at_the_window's_ends": [0.94, 0.98]}}, "by_place": {"about": "r²SCAN's binding at each unlike place that it relaxed, with the charge 0 there and in the perfect crystal. It leaves out 6 where the defect didn't hold that charge or the other dislocation changed, which may be lower.", "columns": ["x from the core's middle (Å)", "y", "the clean site's volume (% over the crystal's)", "nearest atoms", "binding (eV)"], "rows": [[11.6, 10.9, 0.1, "4 Sb at 2.64–2.66 Å", 0.1, "between the dislocations"], [-2.2, -7.1, -3.6, "4 Sb at 2.61–2.63 Å", 0.04]]}, "structures_in_r²SCAN": {"about": "Of the main states. Atoms are given in Å from the guest, with z along the line, and at the core y normal to {111}. The crystal's nearest neighbours are 2.66 Å apart. A Löwdin charge depends on its basis, and suits only a comparison of the two places.", "clean_core": {"period_ang": 8.67, "in_8.67_ang_of_line": {"rings_of_3_4_5_or_7_atoms": {"5": 4, "7": 8}, "atoms_without_their_four_usual_neighbours": {"Sb bonded to 3 Ga and 1 Sb": 4}}, "shortest_and_longest_bonds_ang": {"Ga–Sb": [2.6, 2.78], "Sb–Sb": [2.91, 2.91]}, "least_and_greatest_bond_angle_deg": [95, 134]}, "at_the_core": {"ang_from_the_core's_middle": 1.3, "side": "level with its middle", "clean_site's_Voronoi_volume_percent_over_the_crystal's": 2.3, "clean_site's_neighbours": {"Sb": 4}, "electron's_potential_energy_at_the_clean_site_over_the_far_atoms'_eV": -0.33, "nearest_atoms": "4 Sb at 2.65–2.68 Å", "ang_off_its_site": 0.17, "host_atoms_that_moved_over_0.3_bonds": 0, "Lowdin_charge_e": 0.51, "moment_added_to_the_cell_muB": 0.0, "charge_correction_eV": 0.16, "atoms": ["Au 0.00 0.00 0.00", "Sb -0.88 2.47 -0.37", "Sb 2.34 -1.19 -0.54", "Sb -1.44 -1.24 -1.89", "Sb -0.27 -1.23 2.37", "Ga 1.62 3.35 -0.46", "Ga 3.57 -0.23 1.55", "Sb 2.97 2.40 1.66", "Ga 3.34 -0.20 -2.72", "Ga -0.83 -3.80 1.89", "Ga -2.26 3.33 1.73", "Sb -4.16 -1.30 -0.75", "Sb 2.33 -1.30 3.63", "Ga -1.72 -0.24 4.30", "Sb 2.95 2.44 -2.65", "Ga -1.03 -3.82 -2.48", "Ga 2.67 -3.81 -0.48", "Ga -1.78 -0.23 -4.35", "Sb -1.06 2.36 3.95", "Ga -2.27 3.31 -2.51", "Sb 0.23 -4.75 -0.35"]}, "in_the_perfect_crystal": {"nearest_atoms": "4 Sb at 2.64 Å", "ang_off_its_site": 0.0, "host_atoms_that_moved_over_0.3_bonds": 0, "Lowdin_charge_e": 0.54, "moment_added_to_the_cell_muB": 0.0, "charge_correction_eV": 0.17, "atoms": ["Au 0.00 0.00 0.00", "Sb 1.25 -0.88 2.15", "Sb 0.00 2.64 0.00", "Sb 1.25 -0.88 -2.15", "Sb -2.49 -0.88 0.00", "Ga 0.05 -0.04 4.32", "Ga 0.05 -0.04 -4.32", "Ga -3.76 -0.04 -2.13", "Ga -1.22 3.56 2.13", "Ga -1.22 3.56 -2.13", "Ga -3.76 -0.04 2.13", "Ga 2.46 3.56 0.00", "Ga -2.54 -3.50 0.00", "Ga 3.73 -0.04 2.20", "Ga 1.28 -3.50 -2.20", "Ga 1.28 -3.50 2.20", "Ga 3.73 -0.04 -2.20"]}}, "notes_on_the_results": {"doubts": ["In r²SCAN the clean cell would itself take up charge at that Fermi level, so the neutral line isn't the true reference there.", "Our DFT code warned of gap_may_close in HSE06 and the dielectric-dependent r²SCAN hybrid."]}, "run_times": ["r²SCAN relaxation of the host alone in the dipole's cell, with a search for lower electronic states, in our DFT code (576 atoms): 64 s on one H100.", "a search of a defect's sites and shapes, with the learned potential PET-MAD, 2 runs (576 atoms): 151 to 199 s each on 16 vCPUs (AMD EPYC, Intel Xeon).", "r²SCAN relaxation of the defect in the dipole's cell, with a search for lower electronic states, in our DFT code, 20 runs (576 atoms): 78 to 173 s each on one H100.", "relaxations with a learned potential, and not DFT, 10 runs (576 atoms): 4 to 14 s each on one shared H100.", "HSE06 single point of the defect in the dipole's cell, with a search for lower electronic states, in our DFT code, 5 runs (576 atoms): 163 to 448 s each on one H100.", "HSE06 single point of the host alone in the dipole's cell, with a search for lower electronic states, in our DFT code (576 atoms): 132 s on one H100.", "r²SCAN relaxation of carriers that the clean core traps, in the dipole's cell, with a search for lower electronic states, in our DFT code, 2 runs (576 atoms): 67 to 74 s each on one H100.", "HSE06 single point of carriers that the clean core traps, in the dipole's cell, with a search for lower electronic states, in our DFT code (576 atoms): 142 s on one H100.", "dielectric-dependent r²SCAN hybrid single point of the defect in the dipole's cell, with a search for lower electronic states, in our DFT code (576 atoms): 178 s on one H100.", "dielectric-dependent r²SCAN hybrid single point of the host alone in the dipole's cell, with a search for lower electronic states, in our DFT code (576 atoms): 180 s on one H100.", "r²SCAN relaxation of the host alone in the perfect supercell, with a search for lower electronic states, in our DFT code (576 atoms): 57 s on one H100.", "r²SCAN relaxation of the defect in the perfect supercell, with a search for lower electronic states, in our DFT code, 6 runs (576 atoms): 79 to 133 s each on one H100.", "HSE06 single point of the defect in the perfect supercell, with a search for lower electronic states, in our DFT code, 3 runs (576 atoms): 164 to 218 s each on one H100.", "HSE06 single point of the host alone in the perfect supercell, with a search for lower electronic states, in our DFT code (576 atoms): 136 s on one H100.", "dielectric-dependent r²SCAN hybrid single point of the defect in the perfect supercell, with a search for lower electronic states, in our DFT code (576 atoms): 179 s on one H100.", "dielectric-dependent r²SCAN hybrid single point of the host alone in the perfect supercell, with a search for lower electronic states, in our DFT code (576 atoms): 161 s on one H100."]}